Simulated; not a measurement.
{"formula": "EuAuAl", "space_group": "Pnma", "property": "Mössbauer parameters", "of": {"nucleus": "197Au"}, "method": {"name": "r²SCAN", "program": "dft", "known_error": "Those of linear gold(I) were 11 to 38% too small, and those of square-planar gold(III) up to 1.9 mm/s off, most of all where the measured one is near zero. These runs use the DFT code's usual PAW data, as the ground state did."}, "notes": ["The hyperfine field rests on the calculated magnetic order, leaves out its orbital and dipolar parts, which can be as large, and isn't given as a value. It has hardly been tested at this nucleus, and may be several times off.", "Spin–orbit coupling is left out, which can move the gradients at and beside Eu and Au. In our tests it moved some heavy elements' by next to nothing, and Bi's in Bi₂Se₃ by over half.", "The gradients are those of the magnetic state, whose order, uneven filling of the orbitals or slight distortion can give a site a gradient or an asymmetry that the structure's symmetry forbids.", "The line was fitted to shifts from −1.47 to +2.45 mm/s, so one outside that range may be further off.", "The remaining notes are on the crystal's structure and ground state.", "r²SCAN puts Eu's filled 4f levels too high, which narrows the gap of a compound of divalent Eu or closes it, and its volume can be 5% too small.", "r²SCAN can choose the wrong magnetic order in a metal."], "caution": "The crystal's structure or ground state is in some doubt; see the notes after the results.", "structure": {"cell": {"a": 7.517, "b": 4.625, "c": 7.715}, "sites": [["Eu", "4c", 0.0151, 0.25, 0.1831], ["Au", "4c", 0.2984, 0.25, 0.8925], ["Al", "4c", 0.1576, 0.25, 0.5728]], "relaxed_in": "r²SCAN", "starting_structure": "a calculated one from the Materials Project"}, "values": {"sites": {"Au": {"isomer_shift_mm_per_s": null, "quadrupole_splitting_mm_per_s": 2.46, "Vzz_1e21_V_per_m2": 23.0, "asymmetry": 0.25, "Vzz_axis": "at 73° to its shortest bond (to Al)", "contact_hyperfine_field_T": null}}}, "ground_state": {"method": "r²SCAN", "program": "dft", "energy_above_hull_meV_per_atom": 0, "magnetic_order": "antiferromagnetic"}, "notes_on_the_results": {"notes": ["The parameters are for atoms at rest. Velocities are for the γ ray of 77.3 keV. The splitting has the sign of eQVzz, for the ground level's tabulated quadrupole moment Q of +547 mb (Stone, IAEA, INDC(NDS)-0833, 2021).", "At Au the isomer shift comes out as +5.33 mm/s.", "At Au the calculation gives a contact hyperfine field of size 29.2 T.", "By Löwdin's projections in the DFT code, Au's d orbitals hold 9.54 electrons, and dxy + dx²−y² − (dxz + dyz)/2 − dz² is −0.01, with z along the axis of Vzz. These counts move charge from anions to cations, so they compare only between sites with like neighbours, and to about 0.03 electron. A positive imbalance makes Vzz more positive, but uneven p orbitals, which aren't counted, often outweigh it.", "The isomer shift is against a source in Pt, from the density at the nucleus by a straight line that is fitted to the measured shifts of 12 sites. It misses those by nearly a fifth of their range, so the shift isn't given as a value.", "The remaining notes are on the crystal's structure and ground state.", "Learned potentials relaxed some other structures of this formula and put them higher, and DFT didn't calculate them, so one may still be lower.", "In its magnetic order, a distortion strains the crystal by up to 0.3%, which is averaged out in the structure that is given.", "Spin–orbit coupling takes the ground state's density of states at the Fermi level from 0.57 to 0.86 per eV per atom. So large a change may come from a sharp peak, and is then unreliable."]}, "run_times": {"this_property": ["r²SCAN single point with electric field gradients (24 atoms, 360 k-points, spin-polarised): 3.0 min on 16 vCPUs (Intel Xeon).", "r²SCAN single point with electric field gradients on a coarser k-mesh as a check (24 atoms, 160 k-points, spin-polarised): 3.0 min on 16 vCPUs (Intel Xeon).", "r²SCAN single point (24 atoms, 192 k-points, spin-polarised): 2.1 min on 16 vCPUs (AMD EPYC).", "Together these used 2.1 vCPU-hours."]}}